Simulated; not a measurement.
{"formula": "La2O2(CO3)", "space_group": "Cmcm", "property": "orbital make-up of the electronic states", "method": {"name": "r²SCAN, with Löwdin's projections of the states", "program": "our DFT code", "known_error": "In our tests on 61 crystals, our DFT code and VASP agreed within 0.05 eV on a centre and 1 point on a share nine times in ten, but another choice of orbitals often changes a share by 10 to 60% of itself, and typically moves a centre by 0.1 eV, or by 0.3 for an early metal's d and 0.7 for a metal's p."}, "notes": ["Our DFT code projects the states on free atoms' orbitals, made orthogonal by Löwdin's method, and our own script averages over energy, so counts and shares are approximate.", "A shell's centre is the mean energy of the middle 80% of its filled states, over all its element's atoms, and its marks are the means around their 10% and 90% points. Its count includes its share of the bonds, so a formally empty shell has one too.", "What a shell has below the lowest energy that is counted, as in the 2s bands of N, O and F, is left out, so its count can be short.", "Energies are from the valence-band top, and states are counted down to −12 eV. A shell may have gaps between its marks, so its centre is a mean and needn't be a level. Weight in a distant band can pull a mark far out, and the centre too.", "The shares of the highest filled and the lowest empty state are means over any states that are degenerate with them. Those within 0.3 eV can differ, since a flatter band nearby can outweigh that state.", "The rest of the states lies in shells that aren't named, such as most elements' outer s, or in no orbital, as between the atoms. Most metals' empty p shells aren't projected on, so their neighbours' counts and shares take in part of that weight.", "The d shell of La is wide enough to take in part of the neighbours' states, so its weight in the filled states can be too high.", "The f shell of La is empty in the free atom, so its count is mixed in from other states, and its weight in the filled states depends much on the projection.", "r²SCAN puts the empty f levels of La too low, so their share of the lowest empty states can be too high.", "The remaining notes are on the crystal's structure and ground state.", "The gap in r²SCAN is typically 20 to 30% too narrow, by our tests."], "values": {"filled_shells": {"La 5d": {"electrons_per_atom": 1.1, "centre_eV": -2.01, "lower_mark_eV": -5.4, "upper_mark_eV": -0.9}, "La 4f": {"electrons_per_atom": 0.2, "centre_eV": -1.1, "lower_mark_eV": -3.2, "upper_mark_eV": -0.4}, "C 2p": {"electrons_per_atom": 1.4, "centre_eV": -6.15, "lower_mark_eV": -6.6, "upper_mark_eV": -5.7}, "O 2p": {"electrons_per_atom": 4.7, "centre_eV": -2.21, "lower_mark_eV": -6.6, "upper_mark_eV": -0.5}}, "shares_within_0.3_eV_of_the_valence_band_top_percent": {"O 2p": 92, "La 5d": 2, "La 4f": 2, "the rest": 4}, "shares_within_0.3_eV_of_the_conduction_band_bottom_percent": {"La 5d": 60, "La 4f": 27, "O 2p": 9, "C 2p": 1, "the rest": 3}, "shares_of_the_highest_filled_state_percent": {"O 2p": 93, "La 4f": 2, "La 5d": 2, "the rest": 4}, "shares_of_the_lowest_empty_state_percent": {"La 5d": 69, "La 4f": 20, "O 2p": 8, "the rest": 3}}, "structure": {"cell": {"a": 4.017, "b": 7.178, "c": 15.992}, "sites": [["La", "8f", 0, 0.1657, 0.0953], ["C", "4c", 0, 0.4273, 0.25], ["O", "4c", 0, 0.2497, 0.25], ["O", "8f", 0, 0.1652, 0.5569], ["O", "8f", 0, 0.4872, 0.679]], "relaxed_in": "r²SCAN", "starting_structure": "a guess, made by putting other elements into another crystal's structure, and relaxing or resizing it with learned potentials"}, "ground_state": {"method": "r²SCAN", "program": "our DFT code", "energy_above_hull_meV_per_atom": 22, "magnetic_order": "none"}, "notes_on_the_results": {"notes": ["The remaining notes are on the crystal's structure and ground state.", "The crystal lies 22 meV per atom above another structure of this formula, one from the Materials Project in space group C2/c."]}, "run_times": {"this_property": ["Our DFT code, r²SCAN single point with density of states (16 atoms, 147 k-points, 1,024-point k-mesh for the density of states): 31 s on 16 vCPUs (AMD EPYC)."]}}